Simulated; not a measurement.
{"formula": "Sr2ErRuO6", "space_group": "P2_1/c", "property": "magnetic ordering temperature, exchange couplings and magnons", "method": {"name": "r²SCAN linear response, with a classical Monte Carlo", "program": "Our DFT code and UppASD 6.0.2", "known_error": "On insulators it came within a fifth of the measured ordering temperature for 10 of 16 in our first test, but within a quarter for only 3 of 11 in a second, where it gave 0.5 to 5 times the measured one."}, "notes": ["The spins are turned slightly, with all the electrons free to relax, and the energy is mapped on E = −Σ J e·e over pairs of unit vectors, so a positive J favours parallel spins.", "The response is on a k-mesh of 64 points, with 212 empty bands and a smearing of 0.05 eV.", "The model leaves out anisotropy, which can hold a collinear order against a small gain.", "The Curie–Weiss temperature is much rougher than an ordering temperature, and can have the wrong sign where couplings compete.", "A coupling's neighbours are the number of such pairs that an atom of its first site has, on average.", "With the same couplings, quantum spins S would have mean-field and Curie–Weiss temperatures (S + 1)/S times as large as these classical ones.", "An element's sites are numbered as they come in the structure.", "The remaining notes are on the crystal's structure and ground state.", "Er is calculated as trivalent, with its 4f electrons held in the core, so their moment and levels are left out. Its PAW file is pslibrary's, regenerated with an added f projector that was set by agreement with VASP.", "r²SCAN can choose the wrong magnetic order, or give one to a crystal that really has none."], "caution": "Some of these results are doubtful; see the notes after them.", "structure": {"cell": {"a": 5.748, "b": 5.774, "c": 9.936, "beta": 125.05}, "sites": [["Sr", "4e", 0.2574, 0.0308, 0.7507], ["Er", "2a", 0, 0, 0], ["Ru", "2d", 0.5, 0, 0.5], ["O", "4e", 0.1966, 0.015, 0.2651], ["O", "4e", 0.268, 0.7031, 0.0357], ["O", "4e", 0.3362, 0.2306, 0.0369]], "relaxed_in": "r²SCAN", "starting_structure": "a measured one from the Crystallography Open Database"}, "values": {"neel_temperature_without_4f_moments_K": null, "mean_field_temperature_without_4f_moments_K": null, "curie_weiss_temperature_without_4f_moments_K": -216, "model_keeps_the_order": false, "magnon_bandwidth_meV": null, "mean_spins_with_what_they_induce_μB": {"Ru": 2.91}, "chief_couplings": [{"pair": "Ru–Ru", "distance_Å": 5.75, "neighbours": 6, "spins": "67% opposed", "J_meV": -4.64}, {"pair": "Ru–Ru", "distance_Å": 5.77, "neighbours": 2, "spins": "parallel", "J_meV": -6.45}, {"pair": "Ru–Ru", "distance_Å": 5.77, "neighbours": 4, "spins": "opposed", "J_meV": -3.93}, {"pair": "Ru–Ru", "distance_Å": 8.14, "neighbours": 6, "spins": "parallel", "J_meV": 0.16}]}, "ground_state": {"method": "r²SCAN", "program": "our DFT code", "energy_above_hull_meV_per_atom": 0, "magnetic_order_without_4f_moments": "antiferromagnetic"}, "notes_on_the_results": {"notes": ["These values belong to the calculated collinear order, which may well not be the real one, and another order would have others. With no atom moved, an order that alternates from cell to cell lies 0.7 meV per Ru lower than the order that the search found.", "In this calculation it is an insulator. The moments on O2 (0.11 μB) and O3 (0.10 μB) count as induced, and not as spins. The 4f spins of Er are left out, since those electrons are held in the core. So these results are for the other spins alone. In the real crystal the 4f spins couple to those, which can change the order, its temperature and its magnons, most where the other spins' own couplings are weak.", "All of one atom's couplings add up to: Ru +12.6 meV. In such a sum each counts as positive where it favours this order. The model fades them out between 7 and 14 Å, and each sum is of the faded ones, though the chief couplings are given whole. In the model, parallel spins lie 34 meV per spin above this order, with the structure held.", "Cooled in UppASD, the model ends in another collinear order, 5.4 meV per spin below this order. That gain is 46.3% of the cooled state's energy. In that state the Ru–Ru pairs at 5.75 Å that are parallel in this order have a mean cosine of −1.00, and the Ru–Ru pairs at 5.77 Å that are parallel in this order have a mean cosine of −1.00.", "In a classical Monte Carlo (UppASD) the cooled state orders at 44 K, against 91 K in mean field. Since that state isn't the collinear order that was calculated, neither of its temperatures is given as a value. Couplings from small turns may not hold so far from the calculated order, so they suggest only that turning some spins would lower it.", "In our tests this response put near neighbours' couplings up to about 4 meV too far in favour of the order that it started from. With couplings as weak as these, that can decide whether the order is stable, and raise its temperature and its magnons' energies and speeds.", "The remaining notes are on the crystal's structure and ground state.", "Without a U, the gap in r²SCAN of a compound with moments on an open d shell can be several times too narrow.", "The ground state leaves out spin–orbit coupling, which is strong on Ru, and can change or remove the moments, and with them the order and any gap."]}, "run_times": {"this_property": ["Our DFT code, r²SCAN single point (20 atoms, 60 k-points, spin-polarised, light settings): 10 s on 16 vCPUs (AMD EPYC).", "Our DFT code, r²SCAN single point with exchange couplings (20 atoms, 64 k-points, spin-polarised): 3.0 min on 16 vCPUs (AMD EPYC).", "UppASD, classical Heisenberg Monte Carlo temperature scan with the model's ground state (2 spins and 78 couplings per cell, supercells of some thousands of spins): 43 s on 16 vCPUs (AMD EPYC).", "Together these used 63 vCPU-minutes."]}}